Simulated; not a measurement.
{"formula": "CaZn2Al2", "space_group": "I4/mmm", "property": "optical response and colour of a metal", "method": {"name": "r²SCAN", "program": "dft", "known_error": "In our tests on 21 metals, its reflectance near 633 nm missed the measured one by 4 percentage points in the median, but by 19 to 28 in copper, TiN and AuAl₂, and in an earlier test by 38 in VN."}, "notes": ["The spectrum is that of independent particles, without local fields or spin–orbit coupling. The free electrons' damping isn't calculated, but taken as 0.1 eV. The transitions between bands are smeared by 0.1 eV, and their lifetimes, which would smooth peaks and dips, are left out.", "A reflectance is a flat surface's at normal incidence, and the colour is that of its mirror reflection in daylight. They and ε are means over polarisations. The film is free-standing and has that mean ε, and the sunlight is AM1.5G. The sphere is far smaller than the wavelength, and a value for a range is a mean over photon energy. The dip is the lowest clear local minimum from 390 to 750 nm, and its place is only rough.", "The lowest plasmon is taken as the first energy at which ε₁ rises through zero with an ε₂ under 2, or under 5 if that zero is sharp. The strongest peak of energy loss can lie far higher. Over 8 eV ε₁ often grazes zero, so the plasmon can be many eV wide, and another zero could have counted. Its energy hasn't been tested against measurement."], "values": {"unscreened_plasma_energy_of_free_electrons_eV": 6.37, "least_unscreened_plasma_energy_over_polarisations_eV": 6.0, "polarisation_of_plasmon_and_onset": "none, as they are those of the mean ε", "lowest_plasmon_eV": 13.1, "interband_onset_eV": null, "reflectance_percent": {"450 nm": 59, "550 nm": 57, "633 nm": 54, "650 nm": 53}, "permittivity_at_633_nm": {"ε1": 3.8, "ε2": 24}, "dip_in_reflectance": {"wavelength_nm": 420, "reflectance_percent": 56}, "interband_ε2": {"0.5 eV": 25, "0.75 eV": 23, "1 eV": 12, "1.25 eV": 10, "1.5 eV": 9.8, "2 eV": 23, "3 eV": 16, "5 eV": 4.4}, "colour_CIELAB": {"L*": 80, "a*": -3, "b*": -2, "C*": 3}, "sunlight_absorbed_by_an_opaque_piece_percent": 37, "daylight_through_a_10_nm_film_percent": 18, "width_of_hyperbolic_range_eV": 0.0, "absorption_of_a_small_sphere_in_water_um2_per_um3": {"400 to 700 nm": 13, "700 to 1350 nm": 7.9}, "mean_interband_ε2_from_800_to_2500_nm": 16}, "structure": {"cell": {"a": 4.11, "c": 11.241}, "sites": [["Ca", "2a", 0, 0, 0], ["Zn", "4e", 0, 0, 0.3907], ["Al", "4d", 0, 0.5, 0.25]], "relaxed_in": "r²SCAN", "starting_structure": "a calculated one from the Materials Project"}, "ground_state": {"method": "r²SCAN", "program": "dft", "energy_above_hull_meV_per_atom": 0, "magnetic_order": "none"}, "notes_on_the_results": {"notes": ["The free electrons' plasma energy is 6.37 eV (6.5 across c and 6.0 along c). The mean ε₁ first rises through zero at 1.52 eV, but with an ε₂ of 11 that is too damped to count as a plasmon. The lowest zero that is sharp, or has little loss, is the plasmon at 13.10 eV.", "Up to 8 eV, the mean ε₂ of the transitions between bands has a local peak of 25 at 2.4 eV. It is already over 1 at 0.3 eV, the lowest energy that is looked at, so no onset is given. A clear window, in which it stays under 1 just above the plasmon, is looked for only where the plasmon lies under 5 eV.", "At 633 nm, depending on the polarisation, it reflects 57% across c and 49% along c, a contrast of 8 points.", "Between 0.5 and 5 eV, a small sphere of it in water absorbs with its most prominent peak at 1.46 eV, where its cross-section for each volume is 15 μm² per μm³ and ε is −3.9 + 8.2i for the polarisation that absorbs most. By 5 eV that cross-section has risen further, to 92. The sphere's plasmon needs ε₁ near −3.5 and a small ε₂.", "From 2.07 eV to 2.40 eV, ε₁ is negative for one polarisation and positive for another, and that is the widest of several such stretches. But to count as hyperbolic it has to be larger in size than ε₂ in both, and no such range is 0.05 eV wide. Within that stretch it comes nearest at 2.34 eV, where ε is −3.1 + 25i across c and 3.1 + 25i along c."]}, "run_times": {"this_property": ["r²SCAN single point with independent-particle optics (5 atoms, 800 k-points, 34 empty bands): 2.2 min on 4 vCPUs (AMD EPYC)."]}}